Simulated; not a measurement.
{"formula": "BaCa2Si3O9", "space_group": "P-1", "property": "point defect", "of": {"defect": "Al on Si's site", "site": ["Si", "2i", 0.3766, 0.4036, 0.7764]}, "method": {"name": "HSE06 supercell at one k-point, with the atoms held where r²SCAN left them after a search in PBEsol, and corrected for its size", "program": "VASP 6.6.1, with our DFT code for the band gap and the permittivities, and pydefect 0.10.1 for the correction", "known_error": "Only two deep acceptors' levels were checked, which were 0.06 and 0.13 eV deeper than measured; it binds localised holes less deeply than our study in r²SCAN, by up to 2 eV in the widest gaps."}, "notes": ["Only the nearest neighbours are listed, so longer bonds may be left out.", "The remaining notes are on the crystal's structure and ground state.", "The gap in r²SCAN is typically 20 to 30% too narrow, by our tests."], "caution": "Some of these results are doubtful; see the notes after them.", "values": {"host_band_gap_eV": 6.51, "stable_charges": [0, -1], "further_charges_may_be_stable": true, "transition_levels": [{"charges": "0/-1", "above_valence_band_eV": 0.97, "below_conduction_band_eV": 5.54}]}, "structure": {"cell": {"a": 6.693, "b": 6.759, "c": 9.622, "alpha": 88.28, "beta": 69.79, "gamma": 77.73}, "sites": [["Ba", "2i", 0.1691, 0.4515, 0.1514], ["Ca", "2i", 0.2261, 0.9379, 0.8277], ["Ca", "2i", 0.2749, 0.2208, 0.4891], ["Si", "2i", 0.2306, 0.7351, 0.4809], ["Si", "2i", 0.2917, 0.9413, 0.1951], ["Si", "2i", 0.3766, 0.4036, 0.7764], ["O", "2i", 0.0385, 0.6407, 0.5866], ["O", "2i", 0.138, 0.8618, 0.3548], ["O", "2i", 0.1534, 0.0087, 0.0892], ["O", "2i", 0.2275, 0.601, 0.8755], ["O", "2i", 0.2337, 0.2669, 0.7366], ["O", "2i", 0.337, 0.8729, 0.5557], ["O", "2i", 0.4001, 0.1134, 0.2328], ["O", "2i", 0.4252, 0.5454, 0.3722], ["O", "2i", 0.4826, 0.7298, 0.1242]], "relaxed_in": "r²SCAN", "starting_structure": "a measured one from the Crystallography Open Database"}, "ground_state": {"method": "r²SCAN", "program": "our DFT code", "energy_above_hull_meV_per_atom": 0, "magnetic_order": "none"}, "notes_on_the_results": {"notes": ["Charges from +1 to −1 were calculated, in a supercell of 90 atoms whose images lie 10.5 Å apart. There, at one mean-value k-point, away from Γ, VASP relaxed 13 defect structures with PBEsol, and then, with r²SCAN, the best at each charge that the defect held. A relaxation stops, often at its first step in the second functional, once it is predicted to gain under 4 meV more in the first or 8 meV in the second, and that gain is counted. One that runs out of steps may have up to 50 meV left. The size correction (after Kumagai and Oba) uses a static permittivity of 8.8 to 12.1 by axis. Of three sites it is on the one that is lowest at a charge of −1, by 0.00 and 0.13 eV in PBEsol. Its other charges were started only there, and on another site its levels may differ.", "VASP then ran HSE06 on two of the defect's structures and on the perfect cell, with the atoms held. Those are the states that were stable in r²SCAN or might become so, and the hybrid hasn't tested any other charge. The valence-band top is the perfect cell's highest level, moved by r²SCAN's step from its k-point to the true top, and the gap of 6.5 eV is HSE06's by our DFT code.", "As the Fermi level rises through the gap, the defect's charge goes from 0 to −1. (0/−1) lies 0.97 eV above the valence-band top and 5.54 eV below the conduction-band bottom. No positive state was found to be stable in the gap (but no starting structure put a second hole into the first one's distortion).", "Counting from the valence-band top, the study from r²SCAN's energies, in the same gap, has (0/−1) at 1.68 eV. That study's energy at a charge of 0 isn't plain r²SCAN's, whose self-interaction tends to spread a carrier. The trapped hole's energy is taken from its orbital, as calculated in the same structure without that carrier.", "At a charge of −1, it has 4 O at 1.72 to 1.80 Å, where Si had 4 O at 1.59 to 1.68 Å. At a charge of 0, with one unpaired electron and 94% of the atoms' spin on two O, it has 4 O at 1.72 to 1.76 Å, where Si had 4 O at 1.59 to 1.68 Å.", "With self-interaction taken out, the study in r²SCAN traps a hole 1.68 eV from the valence-band top, at a charge of 0. Methods can differ by half an eV or more on such a carrier, even on one structure.", "HSE06 often makes so wide a gap too narrow, by a few tenths of an eV or, in the widest, by over 2 eV, so levels may lie further from one edge or both than is given, and one just inside the true gap may be missed."]}, "run_times": {"this_property": ["Our DFT code, r²SCAN single point (30 atoms, 24 k-points): 13 s on 4 vCPUs (AMD EPYC).", "Our DFT code, HSE06 single point with band energies (30 atoms, 18 k-points, bands at 3 k-points): 3.0 min on 16 vCPUs (AMD EPYC).", "Our DFT code, r²SCAN single point with band energies (30 atoms, 60 k-points, bands at 4 k-points): 13 s on 16 vCPUs (AMD EPYC).", "Our DFT code, r²SCAN DFPT Γ-point phonons, permittivity and Born charges with their ground state (30 atoms, 24 k-points, further k-points of its own for the field's response): 80 s on 16 vCPUs (AMD EPYC).", "pydefect, finite-size charge corrections, 20 runs: 2 to 4 s each on 4 vCPUs, summing to 50 s.", "Its runs, timed or not, include those on the perfect crystal, and the semilocal search for the defect's structures."]}}